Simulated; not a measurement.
{"formula": "MnInF4", "space_group": "P-1", "property": "refractive index and optical absorption", "method": {"name": "r²SCAN+U by independent particles, moved to HSE06's gap, without excitons, local fields, phonons or spin–orbit coupling", "program": "dft", "known_error": "We have no test on magnets, and in our tests on 54 other crystals with direct gaps over 1.2 eV, it missed the refractive index measured below the gap by 3% on average."}, "notes": ["In a magnet one shift for all transitions is crude, and those within an ion's own shell, which colour many such crystals, are missing.", "Spin–orbit coupling, which is left out, may change the gap and this spectrum.", "The onsets share the error of HSE06's gap. We have no test on such magnets, and in our tests on 44 magnetic insulators of 3d metals HSE06 missed the measured gap by 0.7 eV on average.", "The remaining notes are on the crystal's structure and ground state.", "In our tests on five chlorides and bromides, the gap in r²SCAN with a U was up to 1.5 eV too narrow. We have tested no fluoride, whose gap may be several eV too narrow.", "r²SCAN+U can choose the wrong magnetic order, or give one to a crystal that really has none."], "values": {"refractive_index_at_long_wavelengths": 1.79, "electronic_permittivity": 3.21, "refractive_index_at_589_nm": 1.87, "refractive_index_at_589_nm_by_polarisation": {"at 43° from c": 1.74, "at 50° from b": 1.77, "at 48° from a": 2.08}, "birefringence_at_long_wavelengths": 0.231, "birefringence_at_589_nm": 0.336, "abbe_number": 12, "onset_of_direct_absorption_at_1_per_μm_eV": 3.23, "onset_above_band_gap_eV": 0.05, "onset_of_direct_absorption_at_10_per_μm_eV": 3.47, "direct_absorption_at_589_nm_per_μm": 0, "efficiency_of_an_ideal_solar_cell_0.5_μm_thick_by_direct_absorption_percent": 2.6}, "structure": {"cell": {"a": 5.142, "b": 5.072, "c": 6.855, "alpha": 106.76, "beta": 111.11, "gamma": 99.29}, "sites": [["Mn", "1a", 0, 0, 0], ["Mn", "1e", 0.5, 0.5, 0], ["In", "2i", 0.1961, 0.7278, 0.4948], ["F", "2i", 0.0655, 0.0718, 0.7251], ["F", "2i", 0.1213, 0.6256, 0.8991], ["F", "2i", 0.4318, 0.2396, 0.1935], ["F", "2i", 0.4955, 0.7914, 0.3511]], "relaxed_in": "r²SCAN+U (U = 1.7 eV on Mn)", "starting_structure": "a calculated one from the Alexandria database"}, "ground_state": {"method": "r²SCAN+U", "program": "dft", "energy_above_hull_meV_per_atom": 54, "magnetic_order": "antiferromagnetic"}, "notes_on_the_results": {"notes": ["Every transition is moved up by 0.78 eV, which makes the least direct gap 3.23 eV, as in HSE06. The band gap in HSE06 is 3.18 eV, and without phonons nothing is absorbed between the two.", "The transition across r²SCAN+U's least direct gap is allowed: its Kane energy 2|p|²/m is 1.06 eV, as a mean over polarisations.", "Some polarisation reaches 1 per μm at 3.23 eV, and at 3.61 eV all of them do, a spread of 0.38 eV. The first polarisation lies at 34° from b and the last at 38° from c, 82° apart.", "Up to 10 eV, the mean ε₂, smoothed by 0.1 eV, has peaks of 2.8 at 3.8 eV and 1.9 at 7.3 eV.", "Sunlight (AM1.5G) offers 1.1 mA/cm² above the band gap of 3.18 eV, of which a film 500 nm thick on a mirror, with no reflection at its front, absorbs 1.0. With only the radiative loss of a perfect absorber with that gap, a film's efficiency would be 2.6%."]}, "run_times": {"this_property": ["HSE06 single point with band energies (24 atoms, 24 k-points, bands at 5 k-points, spin-polarised): 47 s on 16 vCPUs (AMD EPYC).", "r²SCAN+U single point with independent-particle optics (24 atoms, 162 k-points, 200 bands, k·p interpolation between the k-points, spin-polarised): 2.4 min on 16 vCPUs (AMD EPYC).", "r²SCAN+U single point with independent-particle optics (24 atoms, 162 k-points, 1 k-point for the optics, 54 empty bands, spin-polarised): 61 s on 16 vCPUs (AMD EPYC).", "Together these used 67 vCPU-minutes."]}}